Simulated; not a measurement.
{"formula": "CeTbAgS4", "space_group": "Imma", "property": "effective masses", "method": {"name": "r²SCAN+rVV10 without spin–orbit coupling or phonons, as the bare bands' conductivity masses, averaged over each edge's carriers at 300 K", "program": "Our DFT code and BoltzTraP2 26.3.1"}, "notes": ["A carrier's mass is the harmonic mean over directions.", "The distance to the next band is the least at one k-point, among the states within 0.1 eV of the edge.", "A density-of-states mass gives the effective density of states at 300 K, and can lie under the conductivity mass where a band isn't parabolic.", "Real 4f levels, which are left out, can lie within the gap, and then take the place of a band edge.", "Values are capped at 50 mₑ. A heavier mass is only rough, and the interpolation's noise can make it far too light.", "Coordinates of k are in the reciprocal axes of the conventional cell.", "The remaining notes are on the crystal's structure and ground state.", "Tb is calculated as trivalent, with its 4f electrons held in the core, so their moment and levels are left out. Its PAW file is pslibrary's, regenerated with an added f projector that was set by agreement with VASP.", "r²SCAN leaves the 4f electron of trivalent Ce at the Fermi level, which can make an insulator a metal. A partly filled 4f shell has several states in r²SCAN, and a calculation can end in one that is up to 0.1 eV per atom above the lowest.", "r²SCAN+rVV10 puts Cu's and Ag's filled d levels too high, so such a compound's gap is typically 0.6 to 1.1 eV too narrow, and can close."], "caution": "Some of these results are doubtful; see the notes after them.", "structure": {"cell": {"a": 7.847, "b": 8.119, "c": 11.176}, "sites": [["Ag", "4e", 0, 0.25, 0.6328], ["Ce", "4a", 0, 0, 0], ["Tb", "4c", 0.25, 0.25, 0.25], ["S", "8h", 0, 0.0155, 0.2422], ["S", "8i", 0.2349, 0.25, 0.0047]], "relaxed_in": "r²SCAN+rVV10", "starting_structure": "a calculated one from the Alexandria database"}, "values": {"electron_mass_mₑ": "over 50", "electron_masses_by_direction_mₑ": {"along b": 31, "along a": "over 50", "along c": "over 50"}, "electron_density_of_states_mass_mₑ": 28, "effective_density_of_conduction_states_at_300_K_per_cm3": 3.6e+21, "conduction_bottom_at": "zone-boundary point k = (0, 0, 1)", "distance_to_the_next_conduction_band_eV": 0.0, "hole_mass_mₑ": 1.8, "hole_masses_by_direction_mₑ": {"along c": 1.4, "along b": 1.8, "along a": 2.2}, "hole_density_of_states_mass_mₑ": 5.8, "effective_density_of_valence_states_at_300_K_per_cm3": 3.5e+20, "valence_top_at": "near k = (0.11, 0, 0)", "distance_to_the_next_valence_band_eV": 0.0}, "ground_state": {"method": "r²SCAN+rVV10", "program": "our DFT code", "energy_above_hull_meV_per_atom": 71, "magnetic_order_without_the_4f_moments_of_Tb": "none"}, "notes_on_the_results": {"notes": ["Electrons, whose edge lies at the zone-boundary point k = (0, 0, 1): 30.8 mₑ along b, 630 along a and 690 along c, with a harmonic mean of 84. Their density-of-states mass, with all bands and valleys, is 27.6 mₑ. At the edge's own wavevector, the next band lies 0.05 eV higher. Among the states within 0.1 eV of the edge, that vertical distance falls to zero.", "The gap of these bands, 1.10 eV, is well under HSE06's, 1.97, so their edges may be other states than the real ones, or have other shapes.", "The conduction band may be cerium's 4f, which r²SCAN misplaces.", "The remaining notes are on the crystal's structure and ground state.", "Its Ce comes out tetravalent, with no moment, which is doubtful in a compound without N, O, F or Cl: in our tests Ce was trivalent in all 30 such compounds that had a gap and a measured structure, though most of their formulas ask for that. So the real crystal, if it exists, may have moments on Ce, and then a narrower gap or none, whatever the method's usual error."], "on_the_method": {"known_error": "We have no test on bands as narrow as its electrons', whose masses depend strongly on the functional, and whose real carriers often hop as small polarons."}}, "run_times": {"this_property": ["Our DFT code, r²SCAN+rVV10 single point with band energies, 6 runs (14 atoms, 3×3×3 k-mesh): from 6 s (bands at 30 k-points) to 18 s (bands at 320 k-points) on 16 vCPUs (AMD EPYC), summing to 78 s.", "Our DFT code, r²SCAN+rVV10 single point with band energies (14 atoms, 3×3×3 k-mesh, bands at 1 k-point): 11 s on 4 vCPUs (AMD EPYC).", "BoltzTraP2, band interpolation and Boltzmann transport (14 atoms, 20 bands, 600 irreducible k-points): 16 s on 4 vCPUs (AMD EPYC).", "Together these used 23 vCPU-minutes."]}}